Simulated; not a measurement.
{"property": "binding energies and charge levels of a defect pair", "host": "rutile TiO₂", "formula": "TiO2", "space_group": "P4_2/mnm", "defect": "Al on a site of Ti next to Ga on a site of Ti", "symbol": "Al_Ti–Ga_Ti", "method": "The defects' values and the gaps are calculated by DFT, and not measured. The main ones are the hybrid HSE06's, with r²SCAN's beside them where those were obtained. The program is the DFT code, a plane-wave PAW code, at 420 eV, with one mean-value k-point in each supercell. In every functional the cell is held at r²SCAN's lattice, and the host's sites and the distances between them are r²SCAN's. At each charge r²SCAN relaxed many starts in the small cell (sites, bonds made or broken, spins and random moves), and the best of those in the main cell. HSE06 then relaxed the best few at the charges that might be stable, with further starts where a carrier might settle on one atom. Charged cells have Kumagai and Oba's correction (Phys. Rev. B 89, 195205), by our own code, with the static permittivity. Band edges are the perfect crystal's in the same functional, a hybrid's from a coarse mesh plus r²SCAN's change to a fine one, and they aren't shifted to the measured gap. As a check of the size, r²SCAN's lowest structures were relaxed again in the large cell. There is no spin–orbit coupling, dispersion term or vibrational energy. Each run's spin is collinear and fixed. Open shells with no net spin were tried only on dangling bonds in a covalent crystal, or where some moments had turned over by themselves. Holes on separate anions were mostly tried only with parallel spins, so their net spin is undecided.", "known_error": "Against 60 measured levels of pairs, most of them in Si and none a deep one in an oxide, this method's HSE06 missed by 0.09 eV on average and by at most 0.42, so close levels or spins may be in the wrong order, and 14 of the 60 came out metastable or at or beyond a band's edge. Against 18 measured binding energies HSE06 missed by 0.21 eV on average and by at most 0.74, nearly always binding too strongly. Other functionals' values weren't checked against measurements. Levels in wide-gap oxides and nitrides are probably less sure, since they move with the share of exact exchange. The large cell moved about 95% of r²SCAN's levels and bindings by 0.09 eV or less, though it tends to move a layered host's further. Searching 61 defects again, with three times the random moves, found a lower state in HSE06 for 5 of them, by 0.2 to 0.5 eV, and at 7 of 183 stable charges.", "definitions": "The two parts are nearest neighbours of their kinds of site, and an interstitial lies beside its partner or on an atom beside it. A binding energy is the separate parts' energy less the pair's, so it's positive where they attract. At a fixed charge the parts share it in the cheapest way that their counted states allow, which may leave a hole (h⁺) or an electron (e⁻) to the crystal. At a given Fermi level each has its own stable charge, and electrons come and go at that level. A neutral defect is the lowest of its neutral state and its charged ones with their carriers given to the crystal, at the band's edge or self-trapped. Each charge has the lowest sites, shape and spin that were found for it, so a level may join states on unlike sites. Levels are thermodynamic. Stable charges, structures and unlabelled values are HSE06's. A level at or just beyond an edge is of a localised state, and may lie inside the real gap, above all where HSE06's is too narrow. Another functional's values are for the same charges, from its own valence band, and may lie outside its own gap. They're left out where no such state was obtained in it, or its lowest isn't counted. A state isn't counted if a carrier has over 30% of its weight spread on the far half of the atoms, so shallow, hydrogen-like levels are missing, and such a donor or acceptor shows as charged across the gap. Nor is one in which the host breaks down at an extreme charge, by joining its anions with more holes than the parts bring or by further atoms leaving their sites, though most that have a milder charge's shape do count, as do most pairs with v_O at +2. Such states weren't searched in full. A state's energy is its cell's less the perfect cell's, with its electrons exchanged at the valence band's top and no reservoir for its atoms. Its nearest atoms are in Å from its middle. An atom's moment is the spin in its share of the cell, which can be a neighbour's dangling bond's. A small v is a vacancy.", "notes_with_values_in_HSE06_unless_they_name_another_method": ["Some of these results are doubtful; see the notes after them."], "band_gap_eV": {"HSE06": 3.38, "r2SCAN": 2.22}, "binding_energies": {"at_fixed_charge": [{"reaction": "Al_Ti(+1) + Ga_Ti(0) → Al_Ti–Ga_Ti(+1)", "binding_eV": {"HSE06": 0.62}}, {"reaction": "Al_Ti(+1) + Ga_Ti(-1) → Al_Ti–Ga_Ti(0)", "binding_eV": {"HSE06": 0.49}}, {"reaction": "Al_Ti(-1) + Ga_Ti(-1) → Al_Ti–Ga_Ti(-2)", "binding_eV": {"HSE06": 0.13, "r2SCAN": 0.12, "r2SCAN_in_the_large_cell": 0.09}}], "by_fermi_level_in_HSE06": [{"fermi_level": "the host's own trapped hole's", "reaction": "Al_Ti(+1) + Ga_Ti(+1) + e⁻ → Al_Ti–Ga_Ti(+1)", "doubt": "Undecided, since in HSE06 it would move by +0.8 eV with the rearranged states that aren't counted.", "binding_eV": {"HSE06": 0.56}}, {"fermi_level": "mid-gap", "reaction": "Al_Ti(-1) + Ga_Ti(-1) → Al_Ti–Ga_Ti(-2)", "binding_eV": {"HSE06": 0.13}}, {"fermi_level": "the host's own trapped electron's", "reaction": "Al_Ti(-1) + Ga_Ti(-1) → Al_Ti–Ga_Ti(-2)", "binding_eV": {"HSE06": 0.13}}], "between_neutral_defects_in_HSE06": {"binding_eV": {"HSE06": 0.51}, "with_their_carriers_in_the_crystal": []}}, "stable_charges_in_HSE06": [1, 0, -2], "charge_transition_levels": [{"transition": "(+1/0)", "above_valence_band_eV": {"HSE06": 0.42}, "below_conduction_band_in_HSE06_eV": 2.96}, {"transition": "(0/-2)", "above_valence_band_eV": {"HSE06": 0.49, "r2SCAN": -0.32, "r2SCAN_in_the_large_cell": -0.31}, "below_conduction_band_in_HSE06_eV": 2.89}], "levels_of_metastable_charges_between": [{"transition": "(0/-1)", "above_valence_band_eV": {"HSE06": 0.67}, "below_conduction_band_in_HSE06_eV": 2.71}, {"transition": "(-1/-2)", "above_valence_band_eV": {"HSE06": 0.31}, "below_conduction_band_in_HSE06_eV": 3.07}], "parts_alone": {"Al_Ti": {"stable_charges_in_HSE06": [1, 0, -1], "charge_transition_levels": [{"transition": "(+1/0)", "above_valence_band_eV": {"HSE06": 0.31}, "below_conduction_band_in_HSE06_eV": 3.08}, {"transition": "(0/-1)", "above_valence_band_eV": {"HSE06": 0.32}, "below_conduction_band_in_HSE06_eV": 3.06}]}, "Ga_Ti": {"stable_charges_in_HSE06": [1, 0, -1], "charge_transition_levels": [{"transition": "(+1/0)", "above_valence_band_eV": {"HSE06": 0.26}, "below_conduction_band_in_HSE06_eV": 3.12}, {"transition": "(0/-1)", "above_valence_band_eV": {"HSE06": 0.29}, "below_conduction_band_in_HSE06_eV": 3.09}]}}, "states": [{"method": "HSE06", "charge": 1, "stable_for_fermi_levels_eV": [0.0, 0.42], "net_spin_μB": 1, "structure": "One Al lies on a 6-fold site of Ti, with 6 O at 1.78 to 1.96 Å. One Ga lies on a 6-fold site of Ti, with 6 O at 1.93 to 2.06 Å. Those two atoms are 3.14 Å apart. Of the host's other atoms, these have drawn together: O–O from 2.78 to 1.46 Å. Of the host's other atoms, these have drawn apart: Ti–O from 1.95 to 3.09 Å. Its largest moments, in μB, are 0.81 on O and 0.13 on O.", "energy_eV": {"HSE06": 684.982}, "of_which_Kumagai_Oba_correction_eV": -0.09, "nearest_atoms": ["Al 0.11 0.09 -1.56", "Ga -0.11 -0.09 1.56", "O 1.31 1.40 -1.43", "O 0.77 -0.94 -2.91", "O -1.37 -0.76 -0.80", "O -0.95 0.86 -2.91", "O 0.82 -0.93 3.04", "O -1.01 0.86 3.02", "O -1.14 0.50 -0.11", "O -1.50 -1.46 1.63", "O 0.85 -0.89 -0.03", "O 1.26 1.36 1.47"], "next_state_found": {"method": "HSE06", "higher_by_eV": {"HSE06": 0.61}, "net_spin_μB": 3, "structure": "One Al lies on a 6-fold site of Ti, with 6 O at 1.86 to 1.96 Å. One Ga lies on a 6-fold site of Ti, with 6 O at 1.93 to 2.06 Å. Those two atoms are 3.08 Å apart. Its largest moments, in μB, are 0.88 on O, 0.87 on O and 0.85 on O."}}, {"method": "HSE06", "charge": 0, "stable_for_fermi_levels_eV": [0.42, 0.49], "net_spin_μB": 0, "structure": "One Al lies on a 6-fold site of Ti, with 6 O at 1.81 to 1.95 Å. One Ga lies on a 6-fold site of Ti, with 6 O at 1.94 to 2.07 Å. Those two atoms are 3.02 Å apart. Of the host's other atoms, these have drawn together: O–O from 2.78 to 1.47 Å. Of the host's other atoms, these have drawn apart: Ti–O from 1.95 to 3.02 Å.", "energy_eV": {"HSE06": 685.404}, "of_which_Kumagai_Oba_correction_eV": 0, "nearest_atoms": ["Al 0.09 0.08 -1.51", "Ga -0.09 -0.08 1.51", "O 1.27 1.45 -1.44", "O 0.74 -0.89 -2.91", "O -1.51 -0.69 -0.86", "O 0.88 -0.82 -0.02", "O -1.19 0.55 -0.13", "O 0.80 -0.88 3.03", "O -0.98 0.91 -2.91", "O -1.53 -1.41 1.61", "O -1.03 0.91 2.97", "O 1.24 1.45 1.48"], "next_state_found": {"method": "HSE06", "higher_by_eV": {"HSE06": 0.08}, "net_spin_μB": 0, "structure": "One Al lies on a 6-fold site of Ti, with 6 O at 1.81 to 1.94 Å. One Ga lies on a 6-fold site of Ti, with 6 O at 1.95 to 2.04 Å. Those two atoms are 2.89 Å apart. Of the host's other atoms, these have drawn together: O–O from 2.78 to 1.47 Å. Of the host's other atoms, these have drawn apart: Ti–O from 1.95 to 3.00 Å."}}, {"method": "HSE06", "charge": -1, "stable_for_fermi_levels_eV": null, "net_spin_μB": 1, "structure": "One Al lies on a 6-fold site of Ti, with 6 O at 1.87 to 1.96 Å. One Ga lies on a 6-fold site of Ti, with 6 O at 1.94 to 2.06 Å. Those two atoms are 3.02 Å apart. Its largest moments, in μB, are 0.89 on O.", "energy_eV": {"HSE06": 686.075}, "of_which_Kumagai_Oba_correction_eV": 0.12}, {"method": "HSE06", "charge": -2, "stable_for_fermi_levels_eV": [0.49, 3.38], "net_spin_μB": 0, "structure": "One Al lies on a 6-fold site of Ti, with 6 O at 1.90 to 1.97 Å. One Ga lies on a 6-fold site of Ti, with 6 O at 1.97 to 2.00 Å. Those two atoms are 2.93 Å apart.", "energy_eV": {"HSE06": 686.39}, "of_which_Kumagai_Oba_correction_eV": 0.138, "nearest_atoms": ["Al 0.00 0.00 -1.46", "Ga 0.00 0.00 1.46", "O 0.89 -0.89 -0.05", "O -0.89 0.89 -0.05", "O -0.89 0.89 -2.91", "O 0.89 -0.89 -2.91", "O 1.40 1.40 -1.46", "O -1.39 -1.39 -1.46", "O 0.91 -0.90 2.98", "O -0.91 0.91 2.98", "O -1.42 -1.42 1.49", "O 1.41 1.42 1.49"], "next_state_found": {"method": "HSE06", "higher_by_eV": {"HSE06": 0.17}, "net_spin_μB": 0, "structure": "One Al lies on a 6-fold site of Ti, with 6 O at 1.90 to 1.97 Å. One Ga lies on a 6-fold site of Ti, with 6 O at 1.98 to 2.01 Å. Those two atoms are 3.55 Å apart."}}], "search": {"charges_tried": [-4, -3, -2, -1, 0, 1, 2], "r2SCAN_relaxations_in_the_small_cell": 430, "r2SCAN_relaxations_in_the_main_cell": 25, "HSE06_relaxations": 34}, "host_crystal": {"lattice": "relaxed in r²SCAN", "primitive_cell_Å": ["0.0000 0.0000 2.9535", "4.5969 0.0000 0.0000", "0.0000 4.5969 0.0000"], "atoms_Å": ["Ti 0.0000 0.0000 0.0000", "Ti 2.2985 2.2985 1.4767", "O 1.4004 1.4004 0.0000", "O 3.1965 3.1965 0.0000", "O 0.8980 3.6989 1.4767", "O 3.6989 0.8980 1.4767"], "static_permittivity_in_r2SCAN_xx_yy_zz": ["taken as 300, since a polar vibration is very soft", "taken as 300, since a polar vibration is very soft", "taken as 300, since a polar vibration is very soft"], "supercells": {"small": {"atoms": 78, "nearest_image_Å": 9.7}, "main": {"atoms": 144, "nearest_image_Å": 12.8, "matrix": [[3, 0, 2], [-3, 2, 0], [-3, 0, 2]], "k_point": [0.23, -0.23, 0.25]}, "large": {"atoms": 324, "nearest_image_Å": 16.4}}}, "notes_on_the_results": {"notes_with_values_in_HSE06_unless_they_name_another_method": ["This host has a very soft polar vibration, so its defects' energies depend more than most on the cell and the lattice.", "Al_Ti–Ga_Ti(+1) has more bonds between the host's anions than at -2, so its further holes may be held by the rearranged host as much as by the defect.", "Al_Ti–Ga_Ti(+1) has a state in which atoms of the host have joined or left their sites to take the further holes, which isn't counted. It would lie under the less positive charges for a Fermi level below 0.50 eV. The state that is given lies 0.09 eV above it.", "Al_Ti–Ga_Ti(+2) has a state in which atoms of the host have joined or left their sites to take the further holes, which isn't counted. It would lie under the less positive charges for a Fermi level below 0.61 eV.", "In HSE06 the host traps a hole by itself, 0.20 eV from the band's edge, so a further one that a defect holds no more than 0.05 eV deeper isn't counted.", "In HSE06 the host traps an electron by itself, 0.10 eV from the band's edge, so a further one that a defect holds no more than 0.05 eV deeper isn't counted."]}, "run_times": ["search of many r²SCAN relaxations, four at a time, in the small cell, 9 runs (78 atoms): 664 to 1,344 s each on 16 vCPUs (AMD EPYC).", "r²SCAN relaxation, in the main cell, 26 runs: 43 to 377 s each on 8 vCPUs (AMD EPYC, Intel Xeon).", "HSE06 band edges, in the primitive cell (6 atoms): 9 s on 32 vCPUs (AMD EPYC).", "r²SCAN band edges, in the primitive cell, 2 runs (6 atoms): 6 to 11 s each on 32 vCPUs (AMD EPYC).", "HSE06 relaxation, in the main cell, 35 runs: 6 to 32 s each on one H100.", "r²SCAN relaxation, in the large cell: 66 s on 32 vCPUs (AMD EPYC).", "r²SCAN relaxation, in the large cell, 3 runs: 8 to 16 s each on one H100."]}